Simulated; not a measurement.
{"formula": "CuBO2", "space_group": "I-42d", "property": "point defect", "of": {"defect": "N on O's site"}, "method": {"name": "r²SCAN supercell at one k-point, searched from several starting structures in PBEsol, relaxed in VASP, given its energies by single points in our DFT code, corrected for its size, and set against HSE06's band edges", "program": "VASP 6.6.1 for the supercells' structures, with our DFT code for their energies, our DFT code for the band edges and the permittivity, and pydefect 0.10.1 for the correction", "known_error": "Twenty-four acceptors' levels were 0.26 eV from measured ones on average, and mostly too deep; formation energies were 0.5 eV off for Schottky and Frenkel pairs, nearly all in halides, and a like calculation of neutral oxygen vacancies was 0.8 eV off. All those tests but the oxygen vacancies' had VASP's energies for the supercells, and not our DFT code's. The cells weren't relaxed again in our DFT code, which would usually change the energies only slightly."}, "notes": ["Charges from +1 to −1 were calculated, in a supercell of 104 atoms whose images lie 9.7 Å apart. There, at one mean-value k-point, away from Γ, VASP relaxed eight defect structures with PBEsol, and then, with r²SCAN, the best at each charge that the defect held. A relaxation stops, often at its first step in the second functional, once it is predicted to gain under 4 meV more in the first or 8 meV in the second, and that gain is counted. One that runs out of steps may have up to 50 meV left. The size correction (after Kumagai and Oba) uses a static permittivity of 9.9 to 11.2 by axis.", "The remaining notes are on the crystal's structure and ground state.", "r²SCAN binds monovalent Cu in oxides too weakly against divalent Cu and the metal, by about 0.1 eV for each Cu atom in our test against measurement. So it makes Cu₂O unstable against CuO and Cu, though the real one is stable.", "r²SCAN puts Cu's and Ag's filled d levels too high, so such a compound's gap is typically 0.8 to 1.5 eV too narrow, and can close."], "caution": "Some of these results are doubtful; see the notes after them.", "structure": {"cell": {"a": 4.326, "c": 6.856}, "sites": [["Cu", "4a", 0, 0, 0], ["B", "4b", 0, 0, 0.5], ["O", "8d", 0.3694, 0.25, 0.125]], "relaxed_in": "r²SCAN", "starting_structure": "a guess, made by putting other elements into a known structure and scaling its cell"}, "values": {"host_band_gap_eV": 2.9, "stable_charges": null, "transition_levels": [{"charges": "0/-1", "above_valence_band_eV": null, "below_conduction_band_eV": null}], "formation_energy_with_fermi_level_at_valence_band_top_eV": {"0": null, "-1": 3.48}, "formation_energy_with_fermi_level_in_mid_gap_eV": null, "growth_for_these_energies": {"favours_the_defect": "most", "chemical_potentials_from_elements_at_0_K_eV": {"N": -1.03, "O": -1.92}, "in_equilibrium_with": ["the phases into which the crystal would decompose, in its place", "elemental Cu", "N₂ gas at 1000 K and 1 bar", "solid CuB₂O₄ from the Materials Project", "solid B₂O₃ from the Materials Project"]}, "unpaired_electrons": {"0": 1, "-1": 0}}, "ground_state": {"method": "r²SCAN", "program": "our DFT code", "energy_above_hull_meV_per_atom": 232, "magnetic_order": "none"}, "notes_on_the_results": {"notes": ["Aligned by the mean electrostatic potential, HSE06's valence-band top lies 1.43 eV below r²SCAN's, and its conduction-band bottom 0.35 eV above r²SCAN's, whose gap is 1.12 eV with the supercell's settings. Unless it is said below, a deep level stays put while those edges move, so its depth changes by that edge's shift.", "The formation energies and levels are from single points in our DFT code with r²SCAN, at the same k-point, on the structures that VASP relaxed: the perfect cell's and the defect's at charges of +1, 0 and −1, and also as the trapped hole distorts it. The elements' energies are our DFT code's too, as the chemical potentials are. The structures, the spins, the orbitals that decide which states count and the relaxation that follows a capture are VASP's. So are r²SCAN's own gap and band edges above.", "At a charge of −1, it has 2 B at 1.48 Å and 2 Cu at 1.96 Å, where O had 2 B at 1.49 Å and 2 Cu at 2.11 Å. At a charge of 0, with one unpaired electron and 74% of the atoms' spin on four Cu and one N, it has 2 B at 1.51 Å and 2 Cu at 1.93 Å, where O had 2 B at 1.49 Å and 2 Cu at 2.11 Å.", "These energies put the crystal 232 meV per atom above its competing phases of other formulas, so it is taken as level with them, which narrows the chemical potentials' range or fixes them.", "The following capture's numbers are only for information, and aren't settled, since the energy of one of its two charges isn't. At a charge of −1 the defect can capture a hole from the valence-band top, which frees 1.87 eV. The energy that the atoms then give to phonons is uncertain, since before they move the captured carrier may lie partly in a band, so it isn't given, and nor is what follows from it. Any error in HSE06's gap passes into these energies. The hole is taken from its band's edge, though by this method it first traps itself in this crystal, by 0.56 eV, which would lower the zero-phonon line by as much.", "This method gives each carrier all of its band edge's move from r²SCAN to HSE06, or none of it, though a carrier may really take a part. Carriers that several atoms near the defect share are given none, which may leave the calculated state too low at a charge of 0. Carriers in a wide orbital are given all of it, which raises the calculated state by 2.9 eV at a charge of +1, and may be too much. So the energy at a charge of +1 or 0 turns on that, and isn't settled. That leaves the list of stable charges, the formation energy in mid-gap and the level (0/−1) unsettled.", "These numbers aren't settled, and are only for information. The charges that came out stable are 0 and −1. With the Fermi level at the valence-band top, the formation energy came out at 3.32 eV at a charge of +1 and 1.61 eV at 0. Counted from the valence-band top, the runs put the level (0/−1) at 1.87 eV. In mid-gap the formation energy came out at 1.61 eV.", "N₂ and O₂ are taken as no richer than at 1000 K and 1 bar, and all else is at 0 K. No growth is in equilibrium with so unstable a crystal. Its own atoms' chemical potentials are on average 0.23 eV higher than those that are used, and one element's may be many times that, which would shift the formation energies, but not the levels.", "Only the nearest neighbours are listed, so longer bonds may be left out. HSE06 often makes so wide a gap too narrow, by a few tenths of an eV or, in the widest, by over 2 eV, so levels may lie further from one edge or both than is given, and one just inside the true gap may be missed. The edges' error also passes into the formation energies of charged states, and of those with a shallow or localised carrier."]}, "run_times": {"this_property": ["Our DFT code, r²SCAN single point (8 atoms, 128 k-points): 5 s on 4 vCPUs (AMD EPYC).", "Our DFT code, HSE06 single point with band energies (8 atoms, 245 k-points, bands at 1 k-point): 13 min on 16 vCPUs (AMD EPYC).", "Our DFT code, r²SCAN single point with band energies (8 atoms, 7×7×7 k-mesh, bands at 4 k-points): 8 s on 4 vCPUs (AMD EPYC).", "Our DFT code, r²SCAN DFPT Γ-point phonons, permittivity and Born charges with their ground state (8 atoms, 7×7×7 k-mesh, further k-points of its own for the field's response): 22 s on 16 vCPUs (AMD EPYC).", "pydefect, finite-size charge corrections, 15 runs: 1 to 5 s each on 4 vCPUs, summing to 41 s.", "Our DFT code, r²SCAN single point, 5 runs (104 atoms, 1 k-point): from 28 s (charged cell) to 48 s (spin-polarised) on 4 vCPUs (Intel Xeon), summing to 3.1 min.", "Our DFT code, r²SCAN single point with band energies (8 atoms, 7×7×7 k-mesh, bands at 23 k-points): 9 s on 4 vCPUs (Intel Xeon).", "Its runs, timed or not, include those on the perfect crystal, and any on an element, but not those behind its hull of competing phases."]}}